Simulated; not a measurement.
{"formula": "Hf4AlC2S", "space_group": "P-6m2", "property": "plasma frequency and Fermi velocity", "method": {"name": "r²SCAN", "program": "The DFT code and BoltzTraP2 26.3.1", "known_error": "In our tests on 28 metals, its plasma frequencies missed the measured ones by 13% in the median and were mostly too high, most of all in the magnets Fe and FeSn, at 1.7 and 2.6 times the measured."}, "notes": ["BoltzTraP2 interpolated the bands from 882 irreducible k-points. The sums over the Fermi surface are at 300 K, without spin–orbit coupling. The plasma frequency is Drude's, unscreened. All electrons are taken to have one mean free path λ, which isn't calculated. Correlations that make electrons heavier are left out."], "values": {"plasma_frequency_eV": 3.18, "rms_fermi_velocity_1e5_m_per_s": 5.69, "resistivity_times_mean_free_path_1e-16_ohm_m2": 28.4, "lowest_plasma_frequency_eV": 1.96, "highest_plasma_frequency_eV": 3.64, "resistivity_times_mean_free_path_along_best_axis_1e-16_ohm_m2": 22.0, "resistivity_times_mean_free_path_along_worst_axis_1e-16_ohm_m2": 67.5}, "structure": {"cell": {"a": 3.323, "c": 13.15}, "sites": [["Hf", "2g", 0, 0, 0.3616], ["Hf", "2h", "1/3", "2/3", 0.1753], ["Al", "1a", 0, 0, 0], ["C", "2i", "2/3", "1/3", 0.2697], ["S", "1d", "1/3", "2/3", 0.5]], "relaxed_in": "r²SCAN", "starting_structure": "a calculated one from the Open Quantum Materials Database"}, "ground_state": {"method": "r²SCAN", "program": "dft", "energy_above_hull_meV_per_atom": 11, "magnetic_order": "none"}, "notes_on_the_results": {"notes": ["The plasma frequency is 3.64 eV in the ab plane and 1.96 along c, with a root mean square of 3.18. On their own k-mesh, these sums have 0.19 states per eV and atom at the Fermi level.", "The resistivity times λ is 22.0 × 10⁻¹⁶ Ω m² in the ab plane and 67.5 along c, with a harmonic mean of 28.4."]}, "run_times": {"this_property": ["r²SCAN single point with band energies, 2 runs (8 atoms, 432 k-points): 23 s (bands at 72 k-points) and 30 s (bands at 132 k-points) on 4 vCPUs (AMD EPYC).", "r²SCAN single point with band energies, 5 runs (8 atoms, 432 k-points): from 15 s (bands at 320 k-points) to 19 s (bands at 882 k-points) on 16 vCPUs (AMD EPYC), summing to 87 s.", "BoltzTraP2, band interpolation and Boltzmann transport, 4 runs (8 atoms, 4 bands): from 5 s (132 irreducible k-points) to 12 s (882 irreducible k-points) on 4 vCPUs (AMD EPYC), summing to 30 s.", "Together these used 29 vCPU-minutes."]}}